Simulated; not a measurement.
{"step": "SiCl2F2* → SiCl2F* + F*", "face": "C49-TiSi₂(021)", "about": "Part of a network of reactions for the thermal atomic layer deposition of TiSi2 on itself. The slab was cut from the crystal at rev-vdW-DF2's lattice (a = 3.537, b = 13.585, c = 3.572 Å), and is 8.6 Å thick, with its lowest 56% of atoms held and Si outermost. In rev-vdW-DF2 it had the lowest surface energy, by only 0.1%, of 34 endings of 9 low-index faces that aren't polar, each in its smallest cell, at chemical potentials midway between those of the film's equilibria with its two neighbouring solids. In rev-vdW-DF2's tests of this slab with Cl, CO and an adatom, a finer k-mesh than the energies' moved an energy of adsorption by up to 0.010 eV (0.7%), a wider cell (where the site was the same) by 0.01 eV (0.8%), and more held layers by 0.04 eV (3.3%), where the percentages are of those energies' mean size. By rev-vdW-DF2's static energies this ending would take up more Si even at the film's Si-poor limit, so a lone fragment here binds to a face that would probably be partly covered. The solid TiSi2 of a cycle's reactions is the usual form, against which this one's static energy is -0.015 eV an atom in rev-vdW-DF2. The film is taken to be this form of the crystal, though it may grow in another, or be amorphous.", "method": "Plane-wave PAW DFT in our DFT code. rev-vdW-DF2 made the structures and vibrations, from starts that learned potentials proposed, and r²SCAN+rVV10, optB88-vdW and RPBE are single points on those structures. optB88-vdW is close kin to rev-vdW-DF2, so their agreement shows little, and RPBE has no dispersion, so it binds large fragments too weakly. A star marks what is adsorbed. Each fragment is alone in its cell on a clean face, where a film that grows is crowded and rough. Energies are electronic, with no zero-point energy unless they say so. The slab is Ti30Si60, with its lowest 50 atoms held, in a cell of 1.36 nm² by 27.5 Å, with a dipole correction. Its k-mesh is 2×2 shifted for structures and 3×3 for energies, which are extrapolated from a Gaussian smearing of 0.2 eV. Each energy had a search for lower electronic states. rev-vdW-DF2's also tested for a magnet, and the other methods have spin only where it found one. Wavenumbers are with the slab held still, so by the reduced mass the stretch of a bond to one of its atoms is too low, by up to about half where that atom is much the lighter. Reactants and products are each at their lowest found, and apart, from runs that aren't among those timed here. For a metal complex that any cycle doses, a whole silane, H2, O2, O3 and N2O, that is only among the forms in which it lands from the gas. Free molecules and solids were relaxed in rev-vdW-DF2 too, in cells and meshes of their own, and each method has one cutoff for them and the slab. Atoms count as bonded within 1.22 times the sum of their covalent radii plus 0.1 Å, and hollows of different stacking aren't told apart.", "search": "The learned potential PET-MAD began 18 scans and 40 guesses with the bonds half made, and refined the lowest, which it also tried at 24 other places. Another learned potential climbed from 32 copies of the lowest tops. DFT tried 3 of the lowest paths, and a lower one may exist. Moves between sites and conformers are taken to be faster than the step. One calculator jumped between all these structures, which is the likely cause of any warning on its trajectory's energy.", "known_errors": ["Against 15 barriers of small molecules on Ru, Rh, Ir and NiAl, derived from measurements (three are those of functionals that match molecular beams, one of them RPBE), the mean absolute error was 0.41 eV (46% of the mean size) in rev-vdW-DF2, 0.50 (55%) in r²SCAN+rVV10, 0.35 (39%) in optB88-vdW and 0.16 (18%) in RPBE. On average rev-vdW-DF2 put the 7 from the gas 0.56 eV (77%) too low, the 5 splittings on the surface 0.29 eV (31%) too low and the 3 recombinations 0.28 eV (22%) too high. In rev-vdW-DF2, 29 differences between them of over 0.2 eV (0.87 on average) were 58% off, and 86% had the right sign. So rev-vdW-DF2 missed our pass mark (0.2 eV and 25%, with differences under 50% off and 85% right in sign). RPBE met it. Trends between faces are barely tested. No measured case had a halogen, a precursor or a large ligand, or was on Mo or a silicide.", "A random 162 steps were searched again on PET-MAD alone, about three times as hard and from another seed. In rev-vdW-DF2 its top was over 0.1 eV lower (about 14% of a typical barrier) in 24, and that much higher in 11. Only 10 of the lower ones were converged saddles that lead to the products, and those were at most 0.5 eV lower.", "As a test of the program alone, VASP made r²SCAN+rVV10 single points on the same structures for 1099 steps of smaller fragments without spin. Its barriers differed from our DFT code's by a mean 0.004 eV (0.6% of their mean size), and by at most 0.03."], "outcome": "The top is a saddle that was converged on DFT's forces, with a negative curvature along its mode. DFT relaxations from its two sides gave the structures before and after it. Those could stop at 0.05 eV/Å, so either may be a shelf and no true minimum.", "top_above_the_reactants_eV": {"r²SCAN+rVV10": 0.89, "RPBE": 1.15}, "top_above_the_free_molecule_eV": {"r²SCAN+rVV10": 0.58, "optB88-vdW": 0.46, "RPBE": 1.29, "signs": "agree"}, "reaction_energy_eV": {"rev-vdW-DF2": -0.53, "r²SCAN+rVV10": -0.6, "optB88-vdW": -0.5, "RPBE": -0.12, "range": "0.48 eV, 110% of their mean size (0.10 eV without RPBE)", "signs": "agree"}, "rates": {"about": "By transition-state theory, at kT/h over the highest in free energy of the top and the two sides, with no tunnelling, diffusion or count of equivalent paths. Where two fragments meet, a constant is per site, and is to be multiplied by both coverages. The adsorbate's atoms vibrate harmonically on a rigid slab, with imaginary modes and those under 50 cm⁻¹ raised to that, which understates the entropy of what is loosely bound.", "°C": [200, 300, 400], "forward": {"rev-vdW-DF2_zero_point_change_to_the_top_eV": -0.04, "rev-vdW-DF2_prefactor_over_the_top_at_300_°C_per_s": "8.3e+11", "log10_rate_constant_per_s": {"rev-vdW-DF2": [3.3, 4.8, 5.9], "r²SCAN+rVV10": [2.8, 4.4, 5.6], "optB88-vdW": [3.2, 4.8, 5.9], "RPBE": [0.0, 2.1, 3.6], "range": [3.3, 2.7, 2.3], "range_without_RPBE": [0.5, 0.4, 0.3]}}, "backward": {"rev-vdW-DF2_zero_point_change_to_the_top_eV": 0.0, "rev-vdW-DF2_prefactor_over_the_top_at_300_°C_per_s": "3.3e+12", "log10_rate_constant_per_s": {"rev-vdW-DF2": [-2.1, 0.4, 2.2], "r²SCAN+rVV10": [-3.3, -0.5, 1.4], "optB88-vdW": [-1.8, 0.7, 2.5], "RPBE": [-1.0, 1.4, 3.0], "range": [2.3, 1.9, 1.6], "range_without_RPBE": [1.5, 1.2, 1.1]}}, "from_the_gas": {"about": "Of an ideal gas that is trapped at every collision, and then either leaves or takes this step, on 15 sites a nm².", "collisions_per_site_and_s_at_10_Pa": [6900.0, 6300.0, 5800.0], "log10_chance_per_collision": {"rev-vdW-DF2": [-10.3, -9.1, -8.2], "r²SCAN+rVV10": [-10.5, -9.3, -8.4], "optB88-vdW": [-9.3, -8.3, -7.5], "RPBE": [-18.1, -15.5, -13.7], "range": [8.8, 7.2, 6.2], "range_without_RPBE": [1.2, 1.0, 0.9]}}}, "in_rev-vdW-DF2": {"apart": {"SiCl2F2*": "no bond to the slab", "F*": "F to 1 Si and 1 Ti", "SiCl2F*": "Si to 1 Si"}, "along_the_path": {"before": {"eV_against_the_top_on_the_structures_mesh": -0.8, "parting_Si2–F3_Å": 1.59, "bonded": "no bond to the slab"}, "top": {"eV_against_the_top_on_the_structures_mesh": 0.0, "parting_Si2–F3_Å": 1.69, "bonded": "Si to 1 Si"}, "after": {"eV_against_the_top_on_the_structures_mesh": -0.73, "parting_Si2–F3_Å": 3.11, "bonded": "Si to 1 Si; F to 1 Si and 1 Ti"}}, "at_the_top": {"bonds_to_the_slab_Å": {"Si2–Si(s)": [2.68]}, "own_bonds_Å": {"F1–Si2": 1.63, "Si2–F3": 1.69, "Si2–Cl4": 2.05, "Si2–Cl5": 2.08}, "bader_charge_e": -0.36, "bader_charges_e": {"F1": -0.87, "Si2": 2.87, "F3": -0.89, "Cl4": -0.74, "Cl5": -0.72}, "work_function_eV": {"clean": 4.95, "with_it": 5.5}, "largest_move_of_a_slab_atom_Å": 0.14, "wavenumbers_cm-1": "90i 14 19 29 59 130 142 222 229 277 295 425 530 592 810", "structure_Å": "F1 0.00 0.00 2.26; Si2 -1.40 0.84 2.24; F3 -2.82 1.18 1.40; Cl4 -0.94 2.66 3.06; Cl5 -2.39 -0.38 3.60; Si(s) -0.72 1.00 -0.35"}}, "notes": ["SiCl2F2* is taken as it lands from the gas, with no full bond from its Si to the slab. A form with one may be much lower, and may be the one in which it lands on another face.", "In RPBE the reactant lies above the free molecule at this structure, so that method's rates here mean little."], "run_times": ["a search for a fragment's poses with the learned potential PET-MAD (95 atoms): 520 s on 16 vCPUs (AMD EPYC).", "a search for a step's saddles with the learned potential PET-MAD (95 atoms): 3,376 s on 16 vCPUs (AMD EPYC).", "rev-vdW-DF2 search for a saddle and its ends in our DFT code, with the learned potential PET-MAD choosing the steps, 2 runs (95 atoms): 1,487 to 11,297 s each on 16 vCPUs (Intel Xeon).", "rev-vdW-DF2 relaxation of a slab in our DFT code (90 atoms): 52 s on 16 vCPUs (Intel Xeon).", "rev-vdW-DF2 single point on a slab in our DFT code, with a search for lower electronic states, 3 runs (90 to 95 atoms): 22 to 363 s each on 16 vCPUs (AMD EPYC).", "r²SCAN+rVV10 single point on a slab in our DFT code, with a search for lower electronic states, 2 runs (90 to 95 atoms): 124 to 189 s each on 16 vCPUs (AMD EPYC).", "optB88-vdW single point on a slab in our DFT code, with a search for lower electronic states, 2 runs (90 to 95 atoms): 68 to 75 s each on 16 vCPUs (AMD EPYC, Intel Xeon).", "RPBE single point on a slab in our DFT code, with a search for lower electronic states, 2 runs (90 to 95 atoms): 38 to 45 s each on 16 vCPUs (AMD EPYC, Intel Xeon).", "searches for saddles and their ends with a learned potential, and not DFT (95 atoms): 16 s on one shared H100.", "rev-vdW-DF2 force constants of an adsorbate by finite differences in our DFT code (95 atoms): 883 s on 16 vCPUs (Intel Xeon)."]}